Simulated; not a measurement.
{"formula": "CdSc2S4", "space_group": "Fd-3m", "property": "the gap, split-off energies, and Rashba and valley splittings of an insulator", "method": {"name": "a study of the band edges with spin–orbit coupling, starting from the crystal as relaxed in r²SCAN", "program": "dft", "settings": {"functional": "r2SCAN"}, "run_in": "r²SCAN with spin–orbit coupling", "as_run": ["The DFT code calculated the crystal again in r²SCAN with spin–orbit coupling, self-consistently and with no atom moved."], "in_general": "The DFT code finds the band edges self-consistently with spin–orbit coupling, on the ground state's structure. A Rashba or other linear coefficient is half the slope at which the spins' branches part, from where time reversal joins them. In r²SCAN, split-off energies lie typically 5% under the measurements in Carrier and Wei (arXiv:cond-mat/0403409). One giant Rashba splitting matches Sakano's photoemission (arXiv:1205.3005). The gaps are too narrow. The DFT code gives the levels and spins. Our own scripts take their differences and slopes, and take the crystal field out of a split-off energy by Hopfield's model."}, "notes": ["The DFT code calculated the crystal again in r²SCAN with spin–orbit coupling, self-consistently and with no atom moved.", "The crystal has an inversion, which with time reversal keeps every level twofold, so no band's spins are split."], "structure": {"origin_choice": 2, "cell": {"a": 10.774}, "sites": [["Cd", "8a", 0.125, 0.125, 0.125], ["Sc", "16d", 0.5, 0.5, 0.5], ["S", "32e", 0.2603, 0.2603, 0.2603]], "relaxed_in": "r²SCAN", "starting_structure": "a calculated one from the Materials Project"}, "values": {"band_gap_with_spin–orbit_coupling_in_r²SCAN_in_eV": 1.33, "split-off_energy_of_the_valence_edge_in_r²SCAN_in_eV": 0.087, "spin_splitting_at_the_valence_edge_in_r²SCAN_in_meV": 0, "linear_coefficient_of_the_valence_edge's_spin_splitting_in_r²SCAN_in_eV_Å": 0, "share_of_Rashba's_pattern_in_the_valence_edge's_spins_in_r²SCAN_in_%": 0, "share_of_the_valence_edge's_spins_on_one_axis_in_r²SCAN_in_%": null, "overall_share_of_the_valence_edge's_spins_on_one_axis_in_r²SCAN_in_%": null, "split-off_energy_of_the_conduction_edge_in_r²SCAN_in_eV": null, "spin_splitting_at_the_conduction_edge_in_r²SCAN_in_meV": 0, "linear_coefficient_of_the_conduction_edge's_spin_splitting_in_r²SCAN_in_eV_Å": 0, "share_of_Rashba's_pattern_in_the_conduction_edge's_spins_in_r²SCAN_in_%": 0, "share_of_the_conduction_edge's_spins_on_one_axis_in_r²SCAN_in_%": null, "overall_share_of_the_conduction_edge's_spins_on_one_axis_in_r²SCAN_in_%": null, "valley_splitting_of_the_valence_edge_in_r²SCAN_in_meV": 0}, "notes_on_the_results": {"notes": ["Band gap with the coupling: 1.33 eV, direct, at Γ, against 1.36 eV without it.", "Without the coupling, the valence edge at Γ is a threefold level. With it, the edge there is fourfold, counting spins, and a twofold level lies 87 meV lower, which is the split-off energy.", "Without the coupling, the conduction edge isn't a threefold level that lies clear of the other bands, so it gets no split-off energy."]}, "run_times": {"this_calculation": ["r²SCAN+SOC single point with band energies (14 atoms, 3×3×3 k-mesh, with a search for the band edges over many further k-points): 7 s on 16 vCPUs (AMD EPYC)."]}}